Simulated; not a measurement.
{"fragment": "Mo(acac)3", "formula": "MoC15H21O6", "covered_by": "O*, 12 in the cell, or 6.8 a nm²", "abbreviations": {"acac": "acetylacetonate, C5H7O2"}, "face": "Mo(110)", "about": "Part of a network of reactions for the thermal atomic layer deposition of Mo on itself. The slab was cut from the crystal at rev-vdW-DF2's lattice (a = 3.149 Å), and is 6.7 Å thick, with its lowest 50% of atoms held. In rev-vdW-DF2's tests of this slab with Cl, CO and an adatom, a finer k-mesh than the energies' moved an energy of adsorption by up to 0.03 eV (1.5%), a wider cell (where the site was the same) by 0.02 eV (0.8%), and more held layers by 0.02 eV (0.9%), where the percentages are of those energies' mean size. ", "method": "Plane-wave PAW DFT in our DFT code. rev-vdW-DF2 made the structures and vibrations, from starts that learned potentials proposed, and r²SCAN+rVV10, optB88-vdW and RPBE are single points on those structures. optB88-vdW is close kin to rev-vdW-DF2, so their agreement shows little. RPBE has no dispersion, so it binds large fragments too weakly, to the slab and to each other. A star marks what is adsorbed. Energies are electronic, with no zero-point energy unless they say so. PET-MAD ran with D3 dispersion. The slab is Mo100, with its lowest 50 atoms held, in a cell of 1.75 nm² by 27.5 Å, with a dipole correction. Its k-mesh is 2×2 shifted for structures and 3×3 for energies, which are extrapolated from a Gaussian smearing of 0.2 eV. Each energy had a search for lower electronic states. rev-vdW-DF2's also tested for a magnet, and the other methods have spin only where it found one. In a bond or a structure the slab's atoms are marked (s) and the layer's (l), and z is from the slab's highest atom under the layer alone. Atoms count as bonded within 1.22 times the sum of their covalent radii plus 0.1 Å, and hollows of different stacking aren't told apart. Wavenumbers are with the slab held still, so by the reduced mass the stretch of a bond to one of its atoms is too low, by up to about half where that atom is much the lighter. The layer is held still too, so the stretch of a heavy atom's bond to one of its light atoms can be several times too low. The layer's copies are spectators, and whatever the equation names is added to them. Every structure has that same count, which stay whole on the slab but are arranged anew, and its energy is taken against the layer alone, as its own search arranged it, which needn't be the lowest way. What is added can squeeze the spectators into the rest of a small cell, which can cost more than on a wide face at this coverage. Only a metal atom that is added, bare or in a complex, may bond to spectators, and not if one of its ligands is their like. Any other bond to one counts as another species, and so as another step. Whether such a layer would form, or last at a process's temperature, isn't tested here.", "the_layer_alone_in_rev-vdW-DF2": {"copies_by_their_bonds": {"O to 3 Mo": 12}}, "known_errors": ["Against 9 binding energies of H, O and small molecules on Ru, Rh and Ir, derived from measurements, the mean absolute error was 0.33 eV (29% of the mean size) in rev-vdW-DF2, 0.49 (43%) in r²SCAN+rVV10, 0.33 (29%) in optB88-vdW and 0.29 (25%) in RPBE. In rev-vdW-DF2, all of them were too strong. RPBE's error is mostly that of NH₃ and two alkanes, which it binds too weakly or not at all. In rev-vdW-DF2, 7 differences between them of over 0.2 eV (0.61 on average) were 25% off, and 100% had the right sign. So rev-vdW-DF2 missed our pass mark (0.2 eV and 25%, with differences under 50% off and 85% right in sign). Trends between faces are barely tested. No measured case had a halogen, a precursor or a large ligand, or was on Mo or a compound.", "In all 26 whole reactions that were checked against tabulated enthalpies (of metal halides, carbonyls and RuO₄), all four methods put the way from the gaseous precursor to the film too far uphill, by a mean 1.6 to 1.9 eV a molecule (47% to 57% of the mean size). Their spread doesn't show this error, and how it's shared among the steps is unknown.", "That check is of clean faces. Among spectators only two values were checked, water's binding among O on Ru and CO's barrier to burning among O on Rh (with 0.44 of a layer, against the measured 0.5), and the mean absolute error was 0.18 eV (20% of the mean size) in rev-vdW-DF2, 0.33 (37%) in r²SCAN+rVV10, 0.18 (21%) in optB88-vdW and 0.27 (30%) in RPBE. These are too few for a pass.", "A lower arrangement may exist. A fragment that is no step's reactant has seldom had such a start.", "Of 161 random states and tops on covered faces, a search twice as long from another seed found one lower by over 0.1 eV for 29 (18%), by 1.12 eV at most, and only a higher one for 25. It found one for 1 of the 2 that had none.", "In 14 random cases with no spin in the narrower cells, VASP's r²SCAN+rVV10 gave the saddles' heights over their two ends within 0.008 eV of this program's on average (1.0% of their mean size), and 0.04 eV at worst."], "search": "The learned potential PET-MAD relaxed 56 starts, and then 64 changes to the lowest. The starts brought the free molecule down onto the layer or into a hole in it, or took its poses from the clean face, so a lower form may lie behind a barrier. Another learned potential relaxed the lowest again. DFT relaxed 4 of the proposed structures.", "reaction": "Mo(acac)3(g) → Mo(acac)3*", "its_energy_eV": {"covered": {"rev-vdW-DF2": -5.13, "r²SCAN+rVV10": -5.36, "optB88-vdW": -4.94, "RPBE": 0.24, "range": "5.60 eV, 143% of their mean size (0.42 eV without RPBE)", "signs": "differ, but only by RPBE's"}, "clean": {"rev-vdW-DF2": -6.83, "r²SCAN+rVV10": -7.29, "optB88-vdW": -6.5, "RPBE": -1.99}}, "rise_from_the_clean_face_eV": {"rev-vdW-DF2": 1.7, "r²SCAN+rVV10": 1.92, "optB88-vdW": 1.56, "RPBE": 2.23, "range": "0.67 eV, 36% of their mean size (0.36 eV without RPBE)", "signs": "agree"}, "entrance": "PET-MAD pressed the molecule through the layer onto the slab and lifted it off in several ways, and DFT relaxed only the highest point of the lowest one or two, with the height of its centre held and springs that keep its bonds from stretching far, which can raise it. A point whose layer then moved by over 0.8 Å is passed over, so the easiest way in may be lower. It lay 3.2 Å from the slab, and at -0.95 eV against the free molecule in rev-vdW-DF2. So no clear barrier over the gas was seen, but the potential may hide one further in.", "in_rev-vdW-DF2": {"bonded": "Mo to 4 Mo; C to 1 Mo (×5); C to 2 Mo (×2); O to 2 Mo (×2); O to 1 Mo (×3)", "bonded_on_the_clean_face": "Mo to 4 Mo; H to 1 Mo (×3); C to 2 Mo; O to 1 Mo (×5); C to 1 Mo (×5); C to 3 Mo (×2)", "bonds_to_the_slab_Å": {"Mo1–Mo(s)": [2.6, 2.65, 2.93, 2.94], "C2–Mo(s)": [2.66], "C6–Mo(s)": [2.45, 2.47], "O7–Mo(s)": [2.1, 2.2], "C8–Mo(s)": [2.35], "C10–Mo(s)": [2.69], "O15–Mo(s)": [2.17, 2.48], "O29–Mo(s)": [2.26], "C34–Mo(s)": [2.32], "O35–Mo(s)": [2.1], "C36–Mo(s)": [2.5], "C38–Mo(s)": [2.61, 2.69], "O43–Mo(s)": [2.08]}, "own_bonds_Å": {"C2–C6": 1.52, "C6–O7": 1.42, "C6–C8": 1.45, "C8–C10": 1.39, "C10–C11": 1.5, "Mo1–O15": 2.26, "C10–O15": 1.38, "C16–C20": 1.5, "Mo1–O21": 2.09, "C20–O21": 1.28, "C20–C22": 1.4, "C22–C24": 1.4, "C24–C25": 1.49, "Mo1–O29": 2.08, "C24–O29": 1.32, "C30–C34": 1.52, "Mo1–O35": 2.04, "C34–O35": 1.41, "C34–C36": 1.45, "C36–C38": 1.43, "C38–C39": 1.51, "Mo1–O43": 2.1, "C38–O43": 1.37}, "bader_charge_e": -2.07, "bader_charges_e": {"Mo1": 1.35, "C2": -0.02, "C6": 0.24, "O7": -1.07, "C8": -0.13, "C10": 0.42, "C11": 0.01, "O15": -1.13, "C16": 0.02, "C20": 0.75, "O21": -1.14, "C22": -0.03, "C24": 0.64, "C25": 0.01, "O29": -1.16, "C30": 0.04, "C34": 0.3, "O35": -1.08, "C36": -0.16, "C38": 0.39, "C39": 0.04, "O43": -1.12}, "work_function_eV": {"the_layer_alone": 5.25, "with_it": 3.95}, "wavenumbers_cm-1": "37 62 72 83 88 108 116 126 145 154 157 161 167 180 184 198 205 213 216 222 225 240 242 249 252 257 261 269 275 285 293 301 304 307 362 372 395 401 428 433 440 442 465 477 515 517 536 553 566 576 621 629 642 654 786 786 788 828 849 852 863 921 933 942 947 984 992 996 998 1002 1007 1008 1010 1011 1024 1045 1048 1144 1159 1190 1191 1201 1247 1268 1311 1333 1347 1348 1350 1351 1353 1360 1368 1401 1405 1412 1414 1416 1421 1425 1429 1431 1435 1442 1446 1488 1503 1530 2686 2909 2915 2930 2943 2946 2949 2975 2997 3003 3008 3010 3046 3047 3052 3053 3053 3055 3062 3097 3115", "to_the_nearest_spectators_Å": ["H28–O(l) 2.25", "H27–O(l) 2.30", "H40–O(l) 2.32"], "structure_Å": "Mo1 0.00 0.00 1.81; C2 5.58 3.75 2.45; H3 6.06 3.11 3.21; H4 5.20 4.68 2.89; H5 6.44 4.04 1.79; C6 4.47 2.95 1.78; O7 4.87 1.62 1.52; C8 3.16 3.22 2.33; H9 3.09 4.16 2.87; C10 1.94 2.55 2.22; C11 0.80 3.04 3.07; H12 -0.19 2.80 2.64; H13 0.85 2.55 4.06; H14 0.86 4.13 3.20; O15 1.88 1.26 1.74; C16 0.11 -0.18 6.21; H17 -0.97 -0.35 6.32; H18 0.29 0.88 6.44; H19 0.65 -0.80 6.93; C20 0.51 -0.47 4.79; O21 -0.14 0.17 3.89; C22 1.54 -1.38 4.52; H23 2.03 -1.84 5.38; C24 2.03 -1.79 3.27; C25 3.14 -2.77 3.21; H26 3.54 -2.97 4.22; H27 2.79 -3.72 2.78; H28 3.96 -2.40 2.58; O29 1.54 -1.36 2.13; C30 -3.16 -2.62 3.06; H31 -2.82 -2.29 4.06; H32 -4.24 -2.79 3.08; H33 -2.65 -3.56 2.82; C34 -2.79 -1.54 2.05; O35 -1.39 -1.50 1.90; C36 -3.52 -0.29 2.17; H37 -4.51 -0.40 2.63; C38 -3.01 1.04 2.14; C39 -3.62 2.11 3.00; H40 -4.70 2.00 3.08; H41 -3.17 2.01 4.01; H42 -3.39 3.12 2.63; O43 -1.67 1.27 1.93; Mo(s) -1.03 -1.43 -0.17; Mo(s) -1.78 1.28 -0.15; Mo(s) 1.69 -1.38 -0.13; Mo(s) 0.95 1.33 -0.21; Mo(s) 5.57 3.88 -0.21; Mo(s) 2.92 3.80 0.06; Mo(s) 3.59 1.08 -0.05; Mo(s) 6.34 1.20 -0.06; Mo(s) -3.78 -1.42 -0.05; Mo(s) -4.48 1.15 -0.12; O(l) 5.59 -2.19 1.03; O(l) 3.88 -4.83 1.10; O(l) -5.83 2.13 1.06"}, "run_times": ["a search for a fragment's layers with the learned potential PET-MAD (137 atoms): 3,365 s on 16 vCPUs (AMD EPYC).", "anneals by molecular dynamics, and relaxations with a learned potential, and not DFT (112 atoms): 127 s on one shared H100.", "relaxations with a learned potential, and not DFT, 2 runs (112 to 155 atoms): 1 to 3 s each on one shared H100.", "rev-vdW-DF2 relaxation of a slab in our DFT code, 8 runs (112 to 155 atoms): 146 to 1,809 s each on 16 vCPUs (AMD EPYC, Intel Xeon).", "rev-vdW-DF2 single point on a slab in our DFT code, with a search for lower electronic states, 3 runs (112 atoms): 127 to 618 s each on 16 vCPUs (AMD EPYC, Intel Xeon).", "a search for a fragment's poses with the learned potential PET-MAD (143 atoms): 2,936 s on 16 vCPUs (AMD EPYC).", "a search for a fragment's poses among spectators with the learned potential PET-MAD (155 atoms): 2,800 s on 16 vCPUs (AMD EPYC).", "a run of our DFT code that needed more memory, 4 runs (112 to 155 atoms): 226 to 535 s each on 16 vCPUs (AMD EPYC, Intel Xeon).", "rev-vdW-DF2 single point on a slab in our DFT code, with a search for lower electronic states, 5 runs (112 to 155 atoms): 296 to 812 s each on 32 vCPUs (AMD EPYC, Intel Xeon).", "r²SCAN+rVV10 single point on a slab in our DFT code, with a search for lower electronic states, 3 runs (112 to 155 atoms): 294 to 1,628 s each on 16 vCPUs (AMD EPYC, Intel Xeon).", "optB88-vdW single point on a slab in our DFT code, with a search for lower electronic states, 3 runs (112 to 155 atoms): 196 to 791 s each on 16 vCPUs (AMD EPYC, Intel Xeon).", "RPBE single point on a slab in our DFT code, with a search for lower electronic states, 3 runs (112 to 155 atoms): 178 to 345 s each on 16 vCPUs (AMD EPYC, Intel Xeon).", "rev-vdW-DF2 force constants of an adsorbate by finite differences in our DFT code, 8 runs (155 atoms): 1,373 to 4,610 s each on 16 vCPUs (AMD EPYC, Intel Xeon).", "rev-vdW-DF2 relaxation with a molecule's height held in our DFT code, with the learned potential PET-MAD choosing the steps (155 atoms): 851 s on 16 vCPUs (Intel Xeon).", "r²SCAN+rVV10 single point on a slab in our DFT code, with a search for lower electronic states (155 atoms): 683 s on 32 vCPUs (AMD EPYC).", "optB88-vdW single point on a slab in our DFT code, with a search for lower electronic states (155 atoms): 691 s on 32 vCPUs (Intel Xeon).", "RPBE single point on a slab in our DFT code, with a search for lower electronic states (155 atoms): 190 s on 32 vCPUs (AMD EPYC)."]}